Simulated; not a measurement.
{"formula": "Cs2KWF6", "space_group": "R-3m", "property": "orbital make-up of the electronic states", "method": {"name": "r²SCAN+U (U = 3 eV on W), with Löwdin's projections of the states", "program": "our DFT code", "known_error": "In our tests on eleven compounds of Cr to Ni, VASP's U, which acts on other orbitals than our DFT code's, gave the d states 1 to 9 points more of the valence edge, in one made the lowest empty state another band's, and moved the d states' centre up by up to 0.4 eV and the anion's p down by up to 0.6 in the five where those were compared, while another choice of orbitals often changes a share by 10 to 60% of itself."}, "notes": ["Our DFT code projects the states on free atoms' orbitals, made orthogonal by Löwdin's method, and our own script averages over energy, so counts and shares are approximate.", "A shell's centre is the mean energy of the middle 80% of its filled states, over all its element's atoms, and its marks are the means around their 10% and 90% points. Its count includes its share of the bonds, so a formally empty shell has one too.", "What a shell has below the lowest energy that is counted, as in the 2s bands of N, O and F, is left out, so its count can be short.", "Energies are from the valence-band top, and states are counted down to −12 eV, or −17 for Cs 5p and K 3p. A shell may have gaps between its marks, so its centre is a mean and needn't be a level. Weight in a distant band can pull a mark far out, and the centre too.", "The U lowers the filled states of the shell that it acts on and raises the empty ones, so these figures depend on its size.", "The shares of the highest filled and the lowest empty state are means over any states that are degenerate with them. Those within 0.3 eV can differ, since a flatter band nearby can outweigh that state.", "The empty d shell of Cs isn't projected on, so the other atoms' shares take in part of that weight.", "These states are calculated without spin–orbit coupling, which would split Cs 5p and W 5d.", "The remaining notes are on the crystal's structure and ground state.", "The gap in r²SCAN+U may be too narrow, but a U on Mo or W can also open a gap in a crystal that is really a metal.", "The magnetic orders were compared without spin–orbit coupling, which is strong on W, and can change which is lowest.", "r²SCAN+U can choose the wrong magnetic order, or give one to a crystal that really has none."], "caution": "Some of these results are doubtful; see the notes after them.", "structure": {"cell": {"a": 6.535, "c": 33.666}, "sites": [["Cs", "6c", 0, 0, 0.1306], ["Cs", "6c", 0, 0, 0.2813], ["K", "6c", 0, 0, 0.4056], ["W", "3a", 0, 0, 0], ["W", "3b", 0, 0, 0.5], ["F", "18h", 0.1452, 0.8548, 0.0374], ["F", "18h", 0.151, 0.849, 0.4645]], "relaxed_in": "r²SCAN+U (U = 3 eV on W)", "starting_structure": "a calculated one from the Alexandria database"}, "values": {"filled_shells": {"Cs 5p": {"electrons_per_atom": 6.0, "centre_eV": -8.69, "lower_mark_eV": -9.0, "upper_mark_eV": -8.0}, "K 3p": {"electrons_per_atom": 6.0, "centre_eV": -13.19, "lower_mark_eV": -13.2, "upper_mark_eV": -13.1}, "W 5d": {"electrons_per_atom": 3.8, "centre_eV": -2.7, "lower_mark_eV": -6.2, "upper_mark_eV": -0.1}, "F 2p": {"electrons_per_atom": 5.7, "centre_eV": -5.0, "lower_mark_eV": -6.2, "upper_mark_eV": -4.3}}, "shares_within_0.3_eV_of_the_valence_band_top_percent": {"W 5d": 72, "F 2p": 26, "the rest": 2}, "shares_within_0.3_eV_of_the_conduction_band_bottom_percent": {"F 2p": 1, "the rest": 98}, "shares_of_the_highest_filled_state_percent": {"W 5d": 71, "F 2p": 26, "the rest": 3}, "shares_of_the_lowest_empty_state_percent": {"F 2p": 1, "the rest": 99}, "other_spins_edge_below_the_valence_band_top_eV": 4.15, "other_spins_edge_above_the_conduction_band_bottom_eV": 0.26, "top_and_bottom_have_opposite_spins": false}, "ground_state": {"method": "r²SCAN+U", "program": "our DFT code", "energy_above_hull_meV_per_atom": 22, "magnetic_order": "ferromagnetic", "kind_of_order_is_decided_in_this_method": false}, "notes_on_the_results": {"notes": ["The highest energy at which Cs 5p holds most of the states is −8.27 eV, and the next band begins 1.65 eV above that. The highest energy at which K 3p holds most of the states is −13.12 eV, and the next band begins 4.00 eV above that.", "The rest of the states lies in shells that aren't named, such as most elements' outer s, or in no orbital, as between the atoms. At the conduction-band bottom it is so large that the named shells are a poor description. Most metals' empty p shells aren't projected on, so their neighbours' counts and shares take in part of that weight.", "The remaining notes are on the crystal's structure and ground state.", "The lowest calculated mixture of competing phases rests on the fitted energy of W, with which that metal's compounds are usually off by 0.1 eV for each of its atoms, and seldom by over 0.3. Alloys and other metal-rich compounds of W are left out in r²SCAN+U, and one of them might lower the mixture.", "The magnetic order is undecided, since the lowest states are too close to rank with confidence.", "The gap depends on the order: in r²SCAN+U and on the same k-points, another state, with opposed spins and no net moment, has a gap that is 0.12 eV wider."]}, "run_times": {"this_property": ["Our DFT code, r²SCAN+U single point with density of states (20 atoms, 5×5×5 k-mesh, 10×10×10 k-mesh for the density of states, spin-polarised): 1.7 min on 16 vCPUs (Intel Xeon)."]}}